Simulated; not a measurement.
{"formula": "GeIrTe4", "space_group": "C2/m", "property": "orbital make-up of the electronic states", "method": {"name": "r²SCAN+rVV10, with Löwdin's projections of the states", "program": "our DFT code", "known_error": "In our tests on 61 crystals, our DFT code and VASP agreed within 0.05 eV on a centre and 1 point on a share nine times in ten, but another choice of orbitals often changes a share by 10 to 60% of itself, and typically moves a centre by 0.1 eV, or by 0.3 for an early metal's d and 0.7 for a metal's p."}, "notes": ["Our DFT code projects the states on free atoms' orbitals, made orthogonal by Löwdin's method, and our own script averages over energy, so counts and shares are approximate.", "A shell's centre is the mean energy of the middle 80% of its filled states, over all its element's atoms, and its marks are the means around their 10% and 90% points. Its count includes its share of the bonds, so a formally empty shell has one too.", "Energies are from the Fermi level, and states are counted down to −12 eV, or −17 for Ge 4s, Ge 4p, Te 5s and Te 5p. A shell may have gaps between its marks, so its centre is a mean and needn't be a level. Weight in a distant band can pull a mark far out, and the centre too.", "Densities of states are of both spins, and are converged to about 5%, except beside narrow peaks and in dips. Those at the Fermi level are averaged over about 0.1 eV, so beside a steep edge they take in its tail.", "The rest of the states lies in shells that aren't named, such as most elements' outer s, or in no orbital, as between the atoms. Most metals' empty p shells aren't projected on, so their neighbours' counts and shares take in part of that weight.", "These states are calculated without spin–orbit coupling, which would split Ir 5d and Te 5p."], "structure": {"cell": {"a": 13.037, "b": 4.036, "c": 6.915, "beta": 121.63}, "sites": [["Ge", "2a", 0, 0, 0], ["Ir", "2d", 0, 0.5, 0.5], ["Te", "4i", 0.1248, 0, 0.7772], ["Te", "4i", 0.3638, 0, 0.6803]], "relaxed_in": "r²SCAN+rVV10", "starting_structure": "a calculated one from the Alexandria database"}, "values": {"filled_shells": {"Ge 4s": {"electrons_per_atom": 1.6, "centre_eV": -8.57, "lower_mark_eV": -13.0, "upper_mark_eV": -3.4}, "Ge 4p": {"electrons_per_atom": 2.5, "centre_eV": null, "lower_mark_eV": null, "upper_mark_eV": -1.1}, "Ir 5d": {"electrons_per_atom": 8.1, "centre_eV": -3.02, "lower_mark_eV": -5.2, "upper_mark_eV": -1.2}, "Te 5s": {"electrons_per_atom": 1.8, "centre_eV": -11.46, "lower_mark_eV": -13.0, "upper_mark_eV": -6.4}, "Te 5p": {"electrons_per_atom": 4.1, "centre_eV": -3.25, "lower_mark_eV": -6.3, "upper_mark_eV": -0.7}}, "states_at_the_fermi_level_per_eV_per_atom": 0.45, "mean_states_per_eV_per_atom_in_ranges_from_the_fermi_level": {"−1.5 to 0 eV": 0.65, "−0.3 to 0 eV": 0.53, "0 to 0.3 eV": 0.31, "0 to 1.5 eV": 0.33}, "shares_at_the_fermi_level_percent": {"Te 5p": 77, "Ir 5d": 12, "Ge 4p": 4, "Te 5s": 2, "Ge 4s": 1, "the rest": 3}, "states_at_the_fermi_level_per_eV_per_atom_of_its_element": {"Ge 4s": 0.029, "Ge 4p": 0.12, "Ir 5d": 0.32, "Te 5s": 0.015, "Te 5p": 0.52}}, "ground_state": {"method": "r²SCAN+rVV10", "program": "our DFT code", "energy_above_hull_meV_per_atom": 50, "magnetic_order": "none"}, "notes_on_the_results": {"notes": ["Part of Ge 4p lies far down, among the s bands, which pull its lower mark down to −11.9 eV, and can pull its centre too, which comes out at −4.57 eV, so neither is given as a value.", "Within 1.5 eV of the Fermi level the density of states, per eV and atom and averaged over about 0.1 eV, is highest (0.97) at −1.35 eV. Within 1.5 eV of the Fermi level it is lowest (0.25) at +0.25 eV."]}, "run_times": {"this_property": ["Our DFT code, r²SCAN+rVV10 single point with density of states (6 atoms, 10×10×10 k-mesh, 19×19×19 k-mesh for the density of states): 88 s on 16 vCPUs (AMD EPYC)."]}}